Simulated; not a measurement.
{"formula": "CH8BeF4LiNO", "space_group": "P2_1/c", "property": "band gap under pressure", "method": {"name": "r²SCAN+rVV10, from cells of slightly less and more volume with the shape and atoms relaxed, at 0 K", "program": "dft", "known_error": "In our tests of r²SCAN on nine mostly stiff crystals without moments, the gap's dE/d ln V was on average 1.0 eV from the measured one and its dE/dP 7 meV per GPa, though a soft crystal's error per GPa can be many times that."}, "notes": ["Its molecules, chains or layers are only weakly bound to one another, so the modulus, and any slope per GPa, is rough.", "The remaining notes are on the crystal's structure and ground state.", "The gap in r²SCAN+rVV10 is typically 20 to 30% too narrow, by our tests."], "structure": {"cell": {"a": 12.166, "b": 4.717, "c": 9.889, "beta": 98.98}, "sites": [["Li", "4e", 0.0058, 0.1737, 0.3502], ["Be", "4e", 0.1295, 0.1724, 0.1172], ["C", "4e", 0.3412, 0.7347, 0.485], ["O", "4e", 0.4573, 0.2286, 0.2824], ["N", "4e", 0.235, 0.7338, 0.3879], ["H", "4e", 0.17, 0.7321, 0.4428], ["H", "4e", 0.2281, 0.5867, 0.8285], ["H", "4e", 0.2284, 0.5582, 0.325], ["H", "4e", 0.3403, 0.5856, 0.0536], ["H", "4e", 0.3476, 0.538, 0.543], ["H", "4e", 0.3771, 0.2399, 0.2544], ["H", "4e", 0.4109, 0.7531, 0.4289], ["H", "4e", 0.4872, 0.086, 0.7599], ["F", "4e", 0.026, 0.2086, 0.6755], ["F", "4e", 0.1199, 0.655, 0.6122], ["F", "4e", 0.1325, 0.2149, 0.4734], ["F", "4e", 0.2353, 0.2517, 0.7209]], "relaxed_in": "r²SCAN+rVV10", "starting_structure": "a measured one from the Crystallography Open Database"}, "values": {"gap_slope_with_pressure_meV_per_GPa": 203, "gap_slope_with_log_volume_eV": -4.06, "least_direct_gap_slope_with_log_volume_eV": -4.62, "hydrostatic_bulk_modulus_GPa": 20.0}, "ground_state": {"method": "r²SCAN+rVV10", "program": "dft", "energy_above_hull_meV_per_atom": 34, "band_gap_eV": 6.61, "magnetic_order": "none"}, "notes_on_the_results": {"notes": ["With 2% less and more volume (steps of 0.02 in ln V), and the shape and atoms relaxed, the pressure changes by +0.42 and −0.38 GPa, which is a bulk modulus of 20.0 GPa. Each 1% of volume changes a by 0.46%, b by 0.37% and c by 0.23%, and the angles too.", "The r²SCAN+rVV10 gap changes by +83 meV when squeezed and by −80 meV when stretched, so dE/d ln V is −4.06 eV and dE/dP is 202.8 meV per GPa.", "The least direct gap changes by +95 meV when squeezed and by −90 meV when stretched, so its dE/d ln V is −4.62 eV and its dE/dP is 230.5 meV per GPa.", "The remaining notes are on the crystal's structure and ground state.", "Its volume ends 6% smaller than in the measured structure from which it began. The calculation leaves out thermal and zero-point expansion."]}, "run_times": {"this_property": ["r²SCAN+rVV10 relaxation in a fixed cell, 9 runs (68 atoms, 72 k-points): from 16 s (3 steps) to 2.1 min (7 steps) on 16 vCPUs, summing to 8.4 min.", "r²SCAN+rVV10 single point with band energies, 3 runs (68 atoms, bands at 37 k-points): from 9 s (24 k-points) to 10 s (18 k-points) on 16 vCPUs (AMD EPYC), summing to 29 s.", "Together these used 2.4 vCPU-hours."]}}